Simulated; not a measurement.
{"formula": "Y2BiGaS6", "space_group": "P2_1/m", "property": "spin–orbit splittings at the band edges", "method": {"name": "r²SCAN with spin–orbit coupling", "program": "dft", "known_error": "In our tests on 11 semiconductors with no atom heavier than tellurium, r²SCAN's split-off energies were typically 5% under the measured ones (in Carrier and Wei, arXiv:cond-mat/0403409), while its gaps are usually too narrow, and its spin splittings have had only one test against measurement (Sakano et al., arXiv:1205.3005)."}, "notes": ["The bands, and so the gap, were made self-consistent with spin–orbit coupling, with no atom moved.", "The crystal has an inversion, which with time reversal keeps every level twofold, so no band's spins are split.", "Coordinates of k are in the reciprocal axes of the conventional cell.", "The remaining notes are on the crystal's structure and ground state.", "Without spin–orbit coupling, the gap in r²SCAN+rVV10 of a compound of Pb, Bi or Po can be far wider than the real one, as it is in PbTe and Bi₂Te₃.", "With spin–orbit coupling a gap in r²SCAN+rVV10 is usually too narrow, so it needn't be nearer the real one than the gap without."], "values": {"r²SCAN_gap_without_the_coupling_eV": 2.3, "r²SCAN_gap_with_the_coupling_eV": 1.88, "valence_top_at": "zone-boundary point k = (0.5, 0, 0)", "conduction_bottom_at": "near k = (0.25, 0, 0.25)", "valence_spin_splitting_meV": 0, "valence_spin_splitting_coefficient_α_eV_Å": 0, "conduction_spin_splitting_meV": 0, "conduction_spin_splitting_coefficient_α_eV_Å": 0}, "structure": {"cell": {"a": 11.39, "b": 3.888, "c": 12.734, "beta": 116.54}, "sites": [["Y", "2e", 0.0591, 0.25, 0.1474], ["Y", "2e", 0.2571, 0.25, 0.7239], ["Bi", "2e", 0.4112, 0.25, 0.1111], ["Ga", "2e", 0.8224, 0.25, 0.5966], ["S", "2e", 0.0317, 0.25, 0.7572], ["S", "2e", 0.2723, 0.25, 0.3716], ["S", "2e", 0.499, 0.25, 0.7306], ["S", "2e", 0.6411, 0.25, 0.1032], ["S", "2e", 0.842, 0.25, 0.9369], ["S", "2e", 0.8453, 0.25, 0.4321]], "relaxed_in": "r²SCAN+rVV10", "starting_structure": "a calculated one from the Open Quantum Materials Database"}, "ground_state": {"method": "r²SCAN+rVV10", "program": "dft", "energy_above_hull_meV_per_atom": 44, "magnetic_order": "none"}, "notes_on_the_results": {"notes": ["Without the coupling, the conduction edge at the zone-boundary point k = (0.5, 0, −0.5) has three levels within 409 meV. With it, the second pair of levels there lies 453 meV higher than the first, and the third 584 meV higher. The closest fit to one threefold level has a split-off energy of 390 meV. That doesn't count as a value, since levels so far apart may be unrelated, and fit by chance.", "Without the coupling, the valence edge isn't a threefold level that lies clear of the other bands, so it gets no split-off energy."]}, "run_times": {"this_property": ["r²SCAN single point (20 atoms, 18 k-points): 16 s on 4 vCPUs (AMD EPYC).", "r²SCAN single point (20 atoms, 84 k-points): 7 s on 16 vCPUs (AMD EPYC).", "r²SCAN single point with band energies, 2 runs (20 atoms, 18 k-points): 17 s (bands at 42 k-points) and 18 s (bands at 58 k-points) on 16 vCPUs (AMD EPYC).", "r²SCAN+SOC single point with band energies (20 atoms, 18 k-points, with a search for the band edges over many further k-points): 30 s on 16 vCPUs (AMD EPYC).", "Together these used 20 vCPU-minutes."]}}